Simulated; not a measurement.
{"formula": "Rb2U3NpO12", "space_group": "C2/m", "property": "electric field gradients and quadrupole couplings", "method": {"name": "r²SCAN+U (U = 1 eV on uranium and 1 eV on Np)", "program": "dft", "known_error": "In our tests on 74 crystals, none a known magnet or with a U, 83 quadrupole couplings lay typically 10% from the measured ones, but small ones can be far off, and in four salts with nearly degenerate d orbitals Fe's Mössbauer splittings were mostly 1.6 to 3 times too large."}, "notes": ["The gradients are for atoms at rest. Vzz is the tensor's principal value of largest size. A coupling is the size of eQVzz/h, for the isotope's tabulated quadrupole moment Q (Stone, IAEA, INDC(NDS)-0833, 2021). A site's number counts its element's sites in the structure's order.", "Spin–orbit coupling is left out, which can move the gradients at and beside U and Np. In our tests it moved some heavy elements' by next to nothing, and Bi's in Bi₂Se₃ by over half.", "The gradients are those of the magnetic state, whose order, uneven filling of the orbitals or slight distortion can give a site a gradient or an asymmetry that the structure's symmetry forbids. Where it makes a site's atoms differ, the largest is given. An NQR line leaves out the hyperfine field of that order, which would split it.", "The remaining notes are on the crystal's structure and ground state.", "The ground state's moments on uranium and neptunium are the spins alone, without the orbital moments that spin–orbit coupling brings. The real moments on uranium and neptunium, and their order, may be quite different, or they may vanish.", "In our tests on UO₂, CeO₂ and CeF₃, the gap in r²SCAN+U was about 1 to 3 eV too narrow (against the measured gaps in Chen and Kaltsoyannis, J. Phys. Chem. C 126, 11426, 2022; Lukens et al., Chemical Science, 2023; and Itoh et al., Journal of Luminescence, 2009).", "With spin–orbit coupling a gap in r²SCAN+U is usually too narrow, so it needn't be nearer the real one than the gap without.", "r²SCAN+U can choose the wrong magnetic order, or give one to a crystal that really has none.", "With a U, an order of the f orbitals can distort a crystal far more than it really does."], "caution": "Some of these results are doubtful; see the notes after them.", "structure": {"cell": {"a": 13.711, "b": 7.985, "c": 7.928, "beta": 124.53}, "sites": [["Rb", "4i", 0.3498, 0, 0.6796], ["U", "2a", 0, 0, 0], ["U", "4e", 0.25, 0.25, 0], ["Np", "2c", 0, 0, 0.5], ["O", "4i", 0.0665, 0, 0.3391], ["O", "4i", 0.3124, 0, 0.0448], ["O", "8j", 0.1232, 0.188, 0.0686], ["O", "8j", 0.135, 0.196, 0.7075]], "relaxed_in": "r²SCAN+U (U = 1 eV on uranium and 1 eV on Np)", "starting_structure": "a calculated one from the Alexandria database"}, "values": {"sites": {"Rb": {"Vzz_1e21_V_per_m2": 1.29, "asymmetry": 0.16, "Vzz_axis": "towards a neighbouring O", "isotope": "87Rb", "quadrupole_coupling_size_MHz": 4.18, "highest_NQR_line_MHz": 2.1}, "U1": {"Vzz_1e21_V_per_m2": null}, "U2": {"Vzz_1e21_V_per_m2": null}, "Np": {"Vzz_1e21_V_per_m2": null}, "O1": {"Vzz_1e21_V_per_m2": 2.78, "asymmetry": 0.44, "isotope": "17O", "quadrupole_coupling_size_MHz": 1.72, "highest_NQR_line_MHz": 0.498}, "O2": {"Vzz_1e21_V_per_m2": -2.76, "asymmetry": 0.74, "isotope": "17O", "quadrupole_coupling_size_MHz": 1.71, "highest_NQR_line_MHz": 0.471}, "O3": {"Vzz_1e21_V_per_m2": 1.83, "asymmetry": 0.7, "isotope": "17O", "quadrupole_coupling_size_MHz": 1.13, "highest_NQR_line_MHz": 0.315}, "O4": {"Vzz_1e21_V_per_m2": 2.64, "asymmetry": 0.52, "isotope": "17O", "quadrupole_coupling_size_MHz": 1.63, "highest_NQR_line_MHz": 0.467}}}, "ground_state": {"method": "r²SCAN+U", "program": "dft", "energy_above_hull_meV_per_atom": 55, "magnetic_order": "ferrimagnetic", "kind_of_order_is_decided_in_this_method": false}, "notes_on_the_results": {"notes": ["In 10²¹ V/m², Vzz comes out as +30.0 (asymmetry 0.41) at U1, −20.8 (asymmetry 0.70) at U2 and −19.0 (asymmetry 0.91) at Np. That isn't given as a value, since the f shell may be partly filled, and this calculation can't be relied on for which of its orbitals are filled.", "Where the asymmetry is near 1, Vzz's sign and axis say little.", "The remaining notes are on the crystal's structure and ground state.", "The crystal's relaxation moved far from the starting structure.", "The crystal's relaxation began in space group R-3m with 18 atoms in the primitive cell, and didn't keep that symmetry.", "The magnetic order is undecided, since the lowest states are too close to rank with confidence.", "The electrons with a U may settle in several states, and this is the lowest that a search found in this cell."]}, "run_times": {"this_property": ["r²SCAN+U single point with electric field gradients (18 atoms, 128 k-points, spin-polarised): 93 s on 16 vCPUs (Intel Xeon)."]}}